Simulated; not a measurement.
{"formula": "Pd8Al2Sn", "space_group": "Immm", "property": "relaxed structure and formation energy", "method": {"name": "r²SCAN", "program": "dft", "known_error": "On alloys and other crystals with few anions or none in our tests, it missed measured formation enthalpies by 0.05 eV per atom and volumes by 1.5% on average. Its competing phases and elements may have used any of our builds. Put on one zero, their energies agreed within 0.13 meV per atom in nine of ten, but about one magnetic run in fifty ended in another state."}, "notes": ["A learned potential took the relaxation's first steps, and DFT finished it. No distortion of lower symmetry was looked for, except any that an order of spins or orbitals brings, so the crystal may be unstable against one.", "The values with spin–orbit coupling rest on a further run, with no atom moved. All the others leave it out.", "The hull is built from a list of measured and predicted phases of these elements, in the same method. Most of those were relaxed by a learned potential and then loosely by DFT, which in a few left the potential's cell as it was.", "In our tests the cohesive energies of 22 transition metals missed by 0.4 eV per atom on average, and a compound carries its elements' errors in proportion.", "The states at the Fermi level are averaged over about 0.1 eV.", "A label such as Pd1 counts that element's sites, in the structure's order.", "The formation energy is relative to fcc Pd (ferromagnetic in r²SCAN, unlike the real metal; the moments lower that metal by about 10 meV per Pd atom), fcc Al and grey Sn.", "Our list of phases has no other structure of this formula, so none was compared.", "r²SCAN puts grey tin, the reference for Sn, about 0.1 eV per atom too far below white tin, the metal (against the real difference in Mehl et al., arXiv:2010.07168). So a metal's formation energy can be about 0.1 eV too high for each Sn atom, as our fit to measured intermetallics also finds, with a wide scatter. That changes its energy above the hull only where elemental Sn is a competing phase."], "values": {"formation_energy_eV_per_atom": -0.602, "energy_above_hull_meV_per_atom": 45, "cohesive_energy_eV_per_atom": 4.53, "band_gap_eV": 0.0, "states_at_fermi_level_per_eV_per_atom": 0.31, "unenhanced_sommerfeld_coefficient_mJ_per_K2_per_mol_of_atoms": 0.73, "density_g_per_cm3": 10.02, "volume_Å3_per_atom": 15.43, "magnetic_order": "none", "formation_energy_with_spin_orbit_eV_per_atom": -0.597, "band_gap_with_spin_orbit_eV": 0.0, "states_at_fermi_level_with_spin_orbit_per_eV_per_atom": 0.31, "dimensions_of_bonding": 3, "is_polar": false, "nearest_neighbours_Å": {"Pd–Al": 2.56, "Pd–Pd": 2.68, "Pd–Sn": 2.74}, "neighbours": {"Pd1": "2 Al at 2.64 Å, 7 Pd (1 at 2.68, 2 at 2.79 and 4 at 2.84 Å) and 2 Sn at 2.93 Å", "Pd2": "8 Pd (2 at 2.71, 2 at 2.79 and 4 at 2.81 Å), 2 Sn at 2.74 Å and 2 Al at 2.81 Å [cuboctahedron]", "Pd3": "3 Al (2 at 2.56 and 1 at 2.64 Å), 8 Pd at 2.71 to 3.04 Å and 1 Sn at 2.75 Å", "Al": "10 Pd (4 at 2.56, 4 at 2.64 and 2 at 2.81 Å)", "Sn": "12 Pd (4 at 2.74, 4 at 2.75 and 4 at 2.93 Å) [cuboctahedron]"}, "shortest_distances_of_other_pairs_Å": {"Al–Sn": 3.76}, "lowest_mixture_of_other_formulas": [{"formula": "Pd5Al2", "space_group": "Pnma", "share_of_atoms": 0.636, "formation_energy_eV_per_atom": -0.731, "structure_is_by_analogy": true}, {"formula": "Pd3Sn", "space_group": "Pm-3m", "share_of_atoms": 0.364, "formation_energy_eV_per_atom": -0.5, "structure_is_from": "the Materials Project"}], "energy_above_that_mixture_meV_per_atom": 45}, "structure": {"cell": {"a": 4.077, "b": 6.897, "c": 12.068}, "sites": [["Pd", "4g", 0, 0.3057, 0], ["Pd", "4i", 0, 0, 0.1512], ["Pd", "8l", 0, 0.2202, 0.3373], ["Al", "4j", 0.5, 0, 0.3117], ["Sn", "2b", 0, 0.5, 0.5]], "relaxed_in": "r²SCAN", "before_relaxation": {"source": "a calculated one from the Alexandria database", "space_group": "Immm", "cell": {"a": 4.099, "b": 6.966, "c": 12.223}, "sites": [["Pd", "4g", 0, 0.3053, 0], ["Pd", "4i", 0, 0, 0.1515], ["Pd", "8l", 0, 0.2204, 0.3371], ["Al", "4j", 0.5, 0, 0.3123], ["Sn", "2b", 0, 0.5, 0.5]]}}, "notes_on_the_results": {"notes": ["No lower state came from starting with parallel spins."]}, "run_times": {"relaxation_and_ground_state": ["The learned potential PET-MAD, first guess at the structure, which DFT may not use (11 atoms): 10 s on 4 vCPUs (AMD EPYC).", "r²SCAN single point, 5 runs (11 atoms): from 14 s (192 k-points, light settings) to 35 s (192 k-points, spin-polarised, light settings) on 4 vCPUs (Intel Xeon), summing to 2.2 min.", "r²SCAN relaxation, 2 runs (11 atoms, 5 steps): 11 s (243 k-points) and 23 s (480 k-points) on 16 vCPUs (Intel Xeon).", "r²SCAN single point with band energies (11 atoms, 300 k-points, bands at 233 k-points): 14 s on 16 vCPUs (Intel Xeon).", "r²SCAN single point with density of states (11 atoms, 135 k-points, 1,080-point k-mesh for the density of states): 12 s on 16 vCPUs (Intel Xeon).", "r²SCAN+SOC single point with density of states (11 atoms, 135 k-points, 1,080-point k-mesh for the density of states): 23 s on 16 vCPUs (AMD EPYC).", "Together these used 32 vCPU-minutes."]}}